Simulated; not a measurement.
{"formula": "CaBiO3", "space_group": "R3", "property": "surface energy and band edges", "of": {"face": "(1 0 -1 1)", "terminations": ["O, with Ca at 0.26 Å beneath it as cut", "Ca, with O at 0.63 Å beneath it as cut"]}, "method": {"name": "r²SCAN on a slab", "program": "dft"}, "notes": ["The cut breaks 16.3 Ca–O (2.30 to 2.45 Å) and 3.3 Bi–O (2.48 Å) bonds per nm², for the two new faces together.", "The slab's two sides differ, so its energy and stress are their means, and any pair of numbers is in the order of the terminations.", "The slab is bare and stoichiometric. A learned potential (PET-OMat) chose its cut.", "The values leave out spin–orbit coupling.", "The remaining notes are on the crystal's structure and ground state.", "The gap in r²SCAN is typically 20 to 30% too narrow, by our tests."], "caution": "Some of these results are doubtful; see the notes after them.", "structure": {"cell": {"a": 5.881, "c": 14.836}, "sites": [["Ca", "3a", 0, 0, 0], ["Ca", "3a", 0, 0, 0.2218], ["Bi", "3a", 0, 0, 0.5028], ["Bi", "3a", 0, 0, 0.7159], ["O", "9b", 0.0677, 0.3403, 0.7813], ["O", "9b", 0.0711, 0.6801, 0.2821]], "relaxed_in": "r²SCAN", "starting_structure": "a calculated one from the Open Quantum Materials Database", "slab": {"atoms": 50, "thickness_A": 24.1, "surface_cell": {"a": 5.88, "b": 6.0, "gamma": 119.4}}}, "values": {"mean_surface_energy_J_per_m2": null, "ionisation_energy_eV": null, "electron_affinity_eV": null}, "ground_state": {"method": "r²SCAN", "program": "dft", "energy_above_hull_meV_per_atom": 0, "magnetic_order": "none"}, "notes_on_the_results": {"notes": ["As cut, the slab has an electric field inside, from a polar cut or from charge that passes between its sides, and it wasn't relaxed. Another termination of this face needn't have one. Such a field tilts a slab's levels, and makes its energy depend on its thickness. So its figures are unreliable, and none is given as a value."], "on_the_method": {"known_error": "None applies, since it gives no value."}}, "run_times": {"this_property": ["The learned potential PET-OMat, first guess at the structure, which DFT may not use (10 atoms): 7 s on 4 vCPUs (AMD EPYC).", "The learned potential PET-OMat, screening and relaxations of candidate slabs, 5 runs (at most 128 atoms): from 78 s (1 face) to 8.1 min (15 faces) on 16 vCPUs (AMD EPYC), summing to 16 min.", "r²SCAN single point, 27 runs: from 12 s (20 atoms, 72 k-points) to 9.2 min (100 atoms, 60 k-points, cell with vacuum) on 16 vCPUs (AMD EPYC), summing to 56 min.", "r²SCAN single point, 8 runs: from 12 s (10 atoms, 96 k-points) to 33 s (20 atoms, 40 k-points) on 4 vCPUs, summing to 2.9 min.", "r²SCAN relaxation in a fixed cell, 3 runs (cell with vacuum): from 14 s (30 atoms, 9 k-points, 7 steps) to 74 s (50 atoms, 49 k-points, 9 steps) on 16 vCPUs (AMD EPYC), summing to 1.9 min.", "HSE06 single point with band energies (10 atoms, 4×4×4 k-mesh, bands at 3 k-points): 22 s on 16 vCPUs (AMD EPYC).", "r²SCAN single point with band energies (10 atoms, 4×4×4 k-mesh, bands at 1 k-point): 6 s on 4 vCPUs (AMD EPYC).", "HSE06 single point (30 atoms, 16 k-points, cell with vacuum): 64 s on 16 vCPUs (AMD EPYC).", "Together these used 20 vCPU-hours.", "These runs were for 9 cuts of its faces together."]}}